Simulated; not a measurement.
{"formula": "Ce3Al", "space_group": "P2_1/m", "property": "Bader charges", "method": {"name": "r²SCAN, with Bader's analysis of the density", "program": "our DFT code", "known_error": "In our tests on over 100 crystals, our DFT code's and VASP's mean charges of an element differed by 0.01 e in the median, and by about 0.3 e at most, in perchlorates, where our DFT code's match a calculation with all the electrons."}, "notes": ["Sites are numbered by element in the order of the structure's list, and are given only where an element's atoms differ by 0.05 e or more.", "A Bader charge is not an oxidation state: in a salt it's usually smaller, and in an alloy it also counts how the atoms share the space.", "Our own script averages the atoms' charges, and gives any maximum of the density on a bond between two like atoms of a non-metal or metalloid to those atoms.", "Electrons between the atoms, as in an electride, count as an atom's unless the density has a maximum there.", "The remaining notes are on the crystal's structure and ground state.", "A real form can lie above another if it is made at high pressure or temperature. DFT can also misrank two forms, as r²SCAN puts rutile above anatase, and hcp Co above bcc.", "r²SCAN leaves the 4f electron of trivalent Ce at the Fermi level, which can make an insulator a metal. A partly filled 4f shell has several states in r²SCAN, and a calculation can end in one that is up to 0.1 eV per atom above the lowest.", "r²SCAN can give a metal moments that are too large, or that the real one lacks, and can choose the wrong order."], "caution": "The crystal's structure or ground state is in some doubt; see the notes after the results.", "structure": {"cell": {"a": 6.755, "b": 5.264, "c": 11.866, "beta": 88.92}, "sites": [["Ce", "2e", -0.013, 0.25, 0.1747], ["Ce", "2e", 0.2429, 0.25, 0.8952], ["Ce", "2e", 0.2274, 0.25, 0.4236], ["Ce", "2e", 0.4977, 0.25, 0.7044], ["Ce", "2e", 0.7246, 0.25, 0.8962], ["Ce", "2e", 0.7748, 0.25, 0.4274], ["Al", "2e", -0.0047, 0.25, 0.6673], ["Al", "2e", 0.501, 0.25, 0.1561]], "relaxed_in": "r²SCAN", "starting_structure": "a measured one from the Crystallography Open Database"}, "values": {"mean_charges_e": {"Ce": 0.38, "Al": -1.14}, "charges_of_unlike_sites_e": {"Ce1": 0.46, "Ce2": 0.31, "Ce3": 0.41, "Ce4": 0.31, "Ce5": 0.4, "Ce6": 0.39, "Al1": -1.21, "Al2": -1.08}, "mean_basin_volumes_Å3": {"Ce": 26.3, "Al": 26.5}}, "ground_state": {"method": "r²SCAN", "program": "our DFT code", "energy_above_hull_meV_per_atom": 11, "magnetic_order": "ferromagnetic", "kind_of_order_is_decided_in_this_method": false}, "notes_on_the_results": {"notes": ["The remaining notes are on the crystal's structure and ground state.", "The crystal's relaxation moved far from the starting structure.", "Its volume ends 7% smaller than in the measured structure from which it began, which is beyond the usual error.", "The crystal lies 11 meV per atom above another structure of this formula, one from the Materials Project in space group Pm-3m.", "The magnetic order is undecided, since the lowest states are too close to rank with confidence."]}, "run_times": {"this_property": ["Our DFT code, r²SCAN single point with Bader charges (16 atoms, 240 k-points, spin-polarised): 5.2 min on 16 vCPUs (AMD EPYC)."]}}